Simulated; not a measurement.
{"fragment": "CH2CHC(O)CHCHCHCH", "formula": "C7H7O", "face": "Ni(111)", "about": "Part of a network of reactions for the thermal atomic layer deposition of Ni on itself. The slab was cut from the crystal at rev-vdW-DF2's lattice (a = 3.497 Å), and is 6.1 Å thick, with its lowest 50% of atoms held. It's a magnet in rev-vdW-DF2, with up to 0.7 μB on an atom, and the learned potentials that proposed its structures take no spin. In rev-vdW-DF2's tests of this slab with Cl, CO and an adatom, a finer k-mesh than the energies' moved an energy of adsorption by up to 0.01 eV (0.8%), a wider cell (where the site was the same) by 0.007 eV (0.4%), and more held layers by 0.01 eV (0.6%), where the percentages are of those energies' mean size. r²SCAN+rVV10 makes the clean slab a stronger magnet than rev-vdW-DF2 does (0.81 μB an atom against 0.65), and can stand apart on it: counted from CH₄ and H₂, it puts a C atom 0.48 eV higher, against at most 0.13 on the pure metals without spin.", "method": "Plane-wave PAW DFT. rev-vdW-DF2 made the structures and vibrations, from starts that learned potentials proposed, and r²SCAN+rVV10, optB88-vdW and RPBE are single points on those structures. optB88-vdW is close kin to rev-vdW-DF2, so their agreement shows little, and RPBE has no dispersion, so it binds large fragments too weakly. A star marks what is adsorbed. Each fragment is alone in its cell on a clean face, where a film that grows is crowded and rough. Energies are electronic, with no zero-point energy unless they say so. The slab is Ni64, with its lowest 32 atoms held, in a cell of 0.85 nm² by 22.5 Å, with a dipole correction. Its k-mesh is 2×2 shifted for structures and 3×3 shifted for energies, which are extrapolated from a Gaussian smearing of 0.2 eV. Each energy had a search for lower electronic states. rev-vdW-DF2's also tested for a magnet, and the other methods have spin only where it found one. Free molecules and solids were relaxed in rev-vdW-DF2 too, in cells and meshes of their own, and each method has one cutoff for them and the slab. Atoms count as bonded within 1.22 times the sum of their covalent radii plus 0.1 Å, and hollows of different stacking aren't told apart. Wavenumbers are with the slab held still, so by the reduced mass the stretch of a bond to one of its atoms is too low, by up to about half where that atom is much the lighter.", "search": "The learned potential PET-MAD relaxed 112 starts, which were made by docking it at random sites. It then tried 96 changes to the lowest. Another learned potential relaxed 144 more starts. DFT relaxed 5 of the proposed structures.", "known_errors": ["Against 9 binding energies of H, O and small molecules on Ru, Rh and Ir, derived from measurements, the mean absolute error was 0.33 eV (29% of the mean size) in rev-vdW-DF2, 0.49 (43%) in r²SCAN+rVV10, 0.33 (29%) in optB88-vdW and 0.29 (25%) in RPBE. In rev-vdW-DF2, all of them were too strong. RPBE's error is mostly that of NH₃ and two alkanes, which it binds too weakly or not at all. In rev-vdW-DF2, 7 differences between them of over 0.2 eV (0.61 on average) were 25% off, and 100% had the right sign. So rev-vdW-DF2 missed our pass mark (0.2 eV and 25%, with differences under 50% off and 85% right in sign). Trends between faces are barely tested. No measured case had a halogen, a precursor or a large ligand, or was on Mo or a compound.", "A random 75 early fragments were searched again, about three times as hard and from another seed. In rev-vdW-DF2 that found a state over 0.1 eV lower (3% of a mean formation energy) in 6 of them, by at most 0.8 eV. The larger ones among them had had about 50 to 65 starts on PET-MAD, where later ones have 112."], "first_starts_that_became_something_else_on_PET-MAD": {"cyclo[CH(CHC(CHCH2)(O))CHCH]*": 3, "CH2CHC(O)CHCHCCH* + H*": 2, "cyclo[C(O)CH(CH2)CHCHCHCH]*": 1, "cyclo[C(O)CH(CHCHCH)CH2CH]*": 1, "others": 2}, "formation_energy_eV": {"reaction": "7 CH4(g) + H2O(g) → CH2CHC(O)CHCHCHCH* + 11.5 H2(g)", "rev-vdW-DF2": 6.54, "r²SCAN+rVV10": 7.16, "optB88-vdW": 6.6, "RPBE": 9.84, "range": "3.30 eV, 44% of their mean size (0.62 eV without RPBE)", "signs": "agree"}, "in_rev-vdW-DF2": {"bonded": "C to 3 Ni; C to 1 Ni (×6); O to 1 Ni", "bonds_to_the_slab_Å": {"C1–Ni(s)": [1.9, 2.04, 2.07], "C3–Ni(s)": [2.05], "C5–Ni(s)": [2.12], "C7–Ni(s)": [2.01], "C9–Ni(s)": [2.12], "O10–Ni(s)": [1.94], "C11–Ni(s)": [2.07], "C13–Ni(s)": [2.03]}, "own_bonds_Å": {"C1–C3": 1.43, "C3–C5": 1.45, "C5–C7": 1.43, "C7–C9": 1.47, "C9–O10": 1.32, "C9–C11": 1.45, "C11–C13": 1.44}, "bader_charge_e": -1.07, "bader_charges_e": {"C1": -0.38, "C3": -0.08, "C5": -0.1, "C7": -0.11, "C9": 0.62, "O10": -1.07, "C11": -0.11, "C13": -0.14}, "work_function_eV": {"clean": 5.33, "with_it": 4.42}, "d_band_centre_of_the_bonded_atoms_when_clean_eV": -1.46, "moment_of_the_cell_μB": {"clean": 41.45, "with_it": 39.15}, "largest_move_of_a_slab_atom_Å": 0.16, "wavenumbers_cm-1": "72 106 128 228 273 290 317 320 338 385 407 415 455 467 560 602 627 680 690 807 816 835 869 886 915 950 1022 1067 1090 1146 1159 1204 1250 1302 1351 1368 1412 1417 2683 2950 2986 2998 3013 3019 3045", "poses_and_their_eV_above_it_on_the_structures_mesh": [["C to 3 Ni; C to 1 Ni (×6); O to 1 Ni", 0.0], ["C to 3 Ni; C to 1 Ni (×6); O to 1 Ni", 0.04], ["C to 3 Ni; C to 1 Ni (×6); O to 1 Ni", 0.07], ["C to 3 Ni; C to 1 Ni (×6); O to 1 Ni", 0.1], ["C to 3 Ni; C to 1 Ni (×6); O to 2 Ni", 0.13]], "structure_Å": "C1 0.00 0.00 1.43; H2 -0.91 0.43 1.94; C3 1.23 0.36 2.06; H4 1.25 1.20 2.77; C5 2.45 -0.42 1.98; H6 3.37 0.08 2.30; C7 2.48 -1.85 1.98; H8 1.59 -2.42 2.27; C9 3.77 -2.56 1.97; O10 4.89 -1.87 1.93; C11 3.78 -4.00 2.06; H12 2.85 -4.49 2.38; C13 5.00 -4.77 2.03; H14 5.92 -4.22 2.26; H15 4.95 -5.75 2.54; Ni(s) -0.07 -1.31 0.06; Ni(s) -1.27 0.86 0.04; Ni(s) 1.23 0.91 0.09; Ni(s) 2.45 -1.29 0.05; Ni(s) 3.64 -3.47 0.06; Ni(s) 5.00 -1.30 0.08; Ni(s) 4.94 -5.50 0.14"}, "run_times": ["a search for a fragment's poses with the learned potential PET-MAD (79 atoms): 762 s on 16 vCPUs (AMD EPYC).", "relaxations with a learned potential, and not DFT (79 atoms): 15 s on one shared H100.", "rev-vdW-DF2 relaxation of a slab, 6 runs (64 to 79 atoms): 78 to 250 s each on 16 vCPUs (AMD EPYC).", "rev-vdW-DF2 single point on a slab, with a search for lower electronic states, 3 runs (64 to 79 atoms): 145 to 199 s each on 16 vCPUs (AMD EPYC, Intel Xeon).", "r²SCAN+rVV10 single point on a slab, with a search for lower electronic states, 2 runs (64 to 79 atoms): 550 to 636 s each on 16 vCPUs (AMD EPYC, Intel Xeon).", "optB88-vdW single point on a slab, with a search for lower electronic states, 2 runs (64 to 79 atoms): 158 to 242 s each on 16 vCPUs (AMD EPYC, Intel Xeon).", "RPBE single point on a slab, with a search for lower electronic states, 2 runs (64 to 79 atoms): 316 to 440 s each on 16 vCPUs (Intel Xeon).", "rev-vdW-DF2 force constants of an adsorbate by finite differences in the DFT code, 3 runs (79 atoms): 781 to 1,029 s each on 16 vCPUs (Intel Xeon)."]}